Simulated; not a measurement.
{"formula": "Ca2Pd2Au15", "space_group": "R-3m", "property": "optical response and colour of a metal", "method": {"name": "r²SCAN", "program": "dft", "known_error": "In our tests on 21 metals, its reflectance near 633 nm missed the measured one by 4 percentage points in the median, but by 19 to 28 in copper, TiN and AuAl₂, and in an earlier test by 38 in VN."}, "notes": ["The spectrum is that of independent particles, without local fields or spin–orbit coupling. The free electrons' damping isn't calculated, but taken as 0.1 eV. The transitions between bands are smeared by 0.1 eV, and their lifetimes, which would smooth peaks and dips, are left out.", "A reflectance is a flat surface's at normal incidence, and the colour is that of its mirror reflection in daylight. They and ε are means over polarisations. The film is free-standing and has that mean ε, and the sunlight is AM1.5G. The sphere is far smaller than the wavelength, and a value for a range is a mean over photon energy.", "r²SCAN puts the filled d bands of Au too high, so any transitions from them begin too low, in a true metal by some tenths of an eV.", "The lowest plasmon is taken as the first energy at which ε₁ rises through zero with an ε₂ under 2, or under 5 if that zero is sharp."], "structure": {"cell": {"a": 9.521, "c": 13.982}, "sites": [["Ca", "6c", 0, 0, 0.3278], ["Pd", "6c", 0, 0, 0.0992], ["Au", "9d", 0.5, 0, 0.5], ["Au", "18f", 0.3026, 0, 0], ["Au", "18h", 0.1644, 0.8356, 0.4835]], "relaxed_in": "r²SCAN", "starting_structure": "a calculated one from the Alexandria database"}, "values": {"unscreened_plasma_energy_of_free_electrons_eV": 5.54, "least_unscreened_plasma_energy_over_polarisations_eV": 5.09, "polarisation_of_plasmon_and_onset": "along c", "lowest_plasmon_eV": null, "interband_onset_eV": null, "reflectance_percent": {"450 nm": 49, "550 nm": 57, "633 nm": 63, "650 nm": 63}, "permittivity_at_633_nm": {"ε1": -8.9, "ε2": 14}, "interband_ε2": {"0.5 eV": 43, "0.75 eV": 27, "1 eV": 20, "1.25 eV": 18, "1.5 eV": 19, "2 eV": 13, "3 eV": 9.5, "5 eV": 4.4}, "plasmonic_quality_−ε1/ε2_at_633_nm": 0.61, "colour_CIELAB": {"L*": 81, "a*": 2, "b*": 8, "C*": 8}, "sunlight_absorbed_by_an_opaque_piece_percent": 34, "daylight_through_a_10_nm_film_percent": 34, "width_of_hyperbolic_range_eV": 0.0, "absorption_of_a_small_sphere_in_water_um2_per_um3": {"400 to 700 nm": 23, "700 to 1350 nm": 5.3}, "mean_interband_ε2_from_800_to_2500_nm": 23}, "ground_state": {"method": "r²SCAN", "program": "dft", "energy_above_hull_meV_per_atom": 41, "magnetic_order": "none"}, "notes_on_the_results": {"notes": ["The free electrons' plasma energy is 5.54 eV (5.1 across c and 6.3 along c). The plasmon is given for light polarised along c, where the crystal conducts best. That polarisation's ε₁ first rises through zero at 6.16 eV, but with an ε₂ of 3.3 that is too damped to count as a plasmon. With such a loss a zero counts only if its width is under a fifth of its energy, and this one's width is more than that energy. That polarisation has no plasmon up to 24 eV.", "For light polarised along c, the ε₂ of the transitions between bands is already over 1 at 0.3 eV, the lowest energy that is looked at, so no onset is given.", "At 633 nm, depending on the polarisation, it reflects 65% across c and 59% along c, a contrast of 6 points.", "The absorption of a small sphere of it in water has no strong, clear peak between 0.5 and 5 eV, but rises to 93 μm² per μm³ by 5 eV. The sphere's plasmon needs ε₁ near −3.5 and a small ε₂."]}, "run_times": {"this_property": ["r²SCAN single point with independent-particle optics (19 atoms, 175 k-points, 298 bands, k·p interpolation between the k-points): 8.6 min on 4 vCPUs (Intel Xeon)."]}}